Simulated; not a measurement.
{"property": "binding of a point defect to a dislocation", "host": "SiC", "host_structure": "zinc-blende", "dislocation": "90° Shockley partial", "burgers_vector": "1/6⟨112⟩, 1.78 Å long", "line": "⟨110⟩", "glide_plane": "{111}", "core": "Si core", "form": "glide set, with the double-period reconstruction", "defect": "interstitial F", "series": ["Interstitials at the 90° Shockley partial (Si core; double period) in 3C-SiC, by defect", "Interstitial F at the dislocations of 3C-SiC, by dislocation"], "definition": "The defect's energy in the perfect crystal less that at its best place found at the core, each over the same cell without it, so that a positive value means attraction. The defect is defined by the atoms added and removed, and may take any shape. The main value has the Fermi level at the middle of each method's own gap, and on each side the charge that HSE06 makes stable there, among those found. The cores' own bands keep their filling.", "cell": "A periodic cell of 576 atoms, 12.3 Å long along the line, has two straight dislocations of opposite sign, joined by a ribbon of intrinsic stacking fault. Each lies 15 Å from the nearest other, and the cell was strained to cancel its mean stress, except along the line. The two cores are chemically unlike. One dislocation takes the defect.", "method": "Plane-wave PAW DFT in our DFT code, at 0 K, with no vibrations or spin–orbit coupling. Every run has a cutoff of 330 eV (the middle of its fade, and below the program's default for many elements) and Gaussian smearing of 0.01 eV. r²SCAN relaxed the structures, at its own lattice. The values in HSE06 and a dielectric-dependent r²SCAN hybrid (15.3% exact exchange, which is 1/ε∞ in r²SCAN) are single points on those. Each supercell's energy follows our DFT code's search for lower electronic states, magnetic ones included. The reference is a perfect supercell of 576 atoms with the same length along the line. Forces are under 0.02 eV/Å, at the k-point (¼, ¼, ¼). Charged cells have Kumagai and Oba's correction, with r²SCAN's static permittivity (a mean of 9.8), and the two cells are aligned by the potential at the atoms farthest from the cores. A charge counts only where our own test finds its carriers bound to the defect, and not spread through the cell or along a core. A carrier that only a hybrid's own relaxation would trap is missed.", "search": "At the core the learned potential PET-MAD made 96 relaxations, from unlike hollows and other places and from random leaps. At each charge of the main search another learned potential relaxed 76 starts. DFT relaxed 23 structures: the lowest of those, and at other charges its own lowest and some with a bond opened. The perfect crystal was searched likewise, with 10 in DFT.", "known_errors": "This kind of calculation missed its small check against measurements. In Si, r²SCAN binds neutral O 44% and neutral B 90% more strongly than measured, and neutral Au 53% more weakly, though measurements average over sites. A weaker check of sites, mostly against images of nitride alloys, passed with 9 of 10: in eight cases in GaN, AlN and diamond (four from one experiment) r²SCAN puts the solute on the observed side of the core, as its size alone would, and in GaN it picks the dislocation that gathers more Al, but not the one that gathers more Mg. Binding energies in other hosts, and the charge levels, are unchecked. In 15 repeats, a cell with 1.8 times the atoms changed r²SCAN's binding by 0.025 eV (3%) on average, and by up to 0.08 eV (20%) for a charged dopant in GaAs. In 5, a longer line changed it by 0.016 eV (1%) on average. In 29 random cases, two searches from different seeds, one twice as wide and neither with exchanges of atoms, gave main values within 0.05 eV in 25. For a vacancy and an interstitial in SiC they differed by 0.6 and 0.7 eV (19 and 66%). In 6 cases the energy at some charge differed by over 0.1 eV, so the other charges and the levels are less sure. On 67 bindings in 14 semiconductors, r²SCAN in VASP differed by 0.024 eV (2%) on average, and at most by 0.18 eV (43%), for Cu in InP. That leaves out five in which VASP ended in another spin state, and those in which it gave no value. In 58 tests of r²SCAN, PBEsol and RPBE on small cells, these settings gave forces within 0.5% of those at 600 eV with the default cores.", "charge": {"at_the_core": 1, "in_the_perfect_crystal": 1}, "binding_energy_eV": {"r²SCAN": 4.25, "HSE06": 4.15, "dielectric-dependent r²SCAN hybrid": 4.29}, "agreement": "All find attraction. They span 0.14 eV, or 3% of their mean size.", "by_charge": {"+3": {"r²SCAN at the core": "2 Si at 1.68–1.70 Å, 0.0 μB, but not stable while the clean core is neutral, so the core itself may hold these carriers", "r²SCAN in the perfect crystal": "not calculated"}, "+2": {"r²SCAN at the core": "2 Si at 1.63–1.79 Å, 1.0 μB, but not stable while the clean core is neutral, so the core itself may hold these carriers", "r²SCAN in the perfect crystal": "not calculated"}, "+1": {"r²SCAN at the core": "2 Si at 1.63–1.79 Å, 0.0 μB", "r²SCAN in the perfect crystal": "1 C + 1 Si at 1.52–1.63 Å, 0.0 μB", "binding_eV": {"r²SCAN": 4.25, "HSE06": 4.15}}, "0": {"r²SCAN at the core": "1 Si at 1.59 Å, 1.0 μB", "r²SCAN in the perfect crystal": "2 Si at 1.64–1.91 Å, 1.0 μB, and metastable, as freeing carriers to a band gains 0.13 eV"}, "−1": {"r²SCAN at the core": "4 Si at 1.87–2.25 Å, 0.0 μB", "r²SCAN in the perfect crystal": "4 Si + 6 C at 1.89–2.28 Å, 0.0 μB", "binding_eV": {"r²SCAN": 2.36, "HSE06": 2.34}}, "−3": {"r²SCAN at the core": "leaves electrons in a band", "r²SCAN in the perfect crystal": "not calculated"}}, "charge_levels": {"about": "Transitions between the charges that count, in eV above the perfect crystal's valence edge, so with no shallow, hydrogen-like ones. HSE06 has only the charges that r²SCAN makes stable in or near its gap, at the core or in the crystal. The core's are given only within the window in which the clean core stays neutral, as judged by the clean array's bands and by opening a bond to trap two carriers.", "r²SCAN": {"crystal's_gap": 1.72, "in_the_perfect_crystal": {"+1/−1": 0.71}, "window": [0.52, 1.72], "at_the_core": {"+1/−1": 1.66}, "binding_eV_with_the_Fermi_level_at_the_window's_ends": [4.25, 2.36]}, "HSE06": {"crystal's_gap": 2.23, "in_the_perfect_crystal": {"+1/−1": 1.15}, "window": [0.64, 2.23], "at_the_core": {"+1/−1": 2.06}, "binding_eV_with_the_Fermi_level_at_the_window's_ends": [4.15, 2.34]}}, "by_place": {"about": "r²SCAN's binding at each unlike place that it relaxed, with the charge −1 there and in the perfect crystal. It leaves out 4 where the defect didn't hold that charge or the other dislocation changed, which may be lower.", "columns": ["x from the core's middle (Å)", "y", "the clean site's volume (% over the crystal's)", "nearest atoms", "binding (eV)"], "rows": [[1.3, -0.9, 7.4, "4 Si at 1.87–2.25 Å", 2.36], [-1.3, -0.9, 6.7, "2 Si at 1.82–2.05 Å", 2.13]]}, "structures_in_r²SCAN": {"about": "Of the main states. Atoms are given in Å from the guest, with z along the line, and at the core y normal to {111}. The crystal's nearest neighbours are 1.89 Å apart. An interstitial's clean site is the six nearest atoms of the clean cell. A Löwdin charge depends on its basis, and suits only a comparison of the two places.", "clean_core": {"period_ang": 6.16, "in_6.16_ang_of_line": {"rings_of_3_4_5_or_7_atoms": {"5": 4, "7": 8}, "atoms_without_their_four_usual_neighbours": {"Si bonded to 3 C and 1 Si": 4}}, "shortest_and_longest_bonds_ang": {"Si–C": [1.84, 2.04], "Si–Si": [2.34, 2.34]}, "least_and_greatest_bond_angle_deg": [94, 134]}, "at_the_core": {"ang_from_the_core's_middle": 1.1, "side": "level with its middle", "clean_site's_Voronoi_volume_percent_over_the_crystal's": 6.3, "electron's_potential_energy_at_the_clean_site_over_the_far_atoms'_eV": -0.02, "nearest_atoms": "2 Si at 1.63–1.79 Å", "host_atoms_that_moved_over_0.3_bonds": 0, "Lowdin_charge_e": -0.4, "moment_added_to_the_cell_muB": 0.0, "charge_correction_eV": 0.1, "atoms": ["F 0.00 0.00 0.00", "Si 1.54 0.50 -0.21", "Si -1.34 0.45 1.10", "C -2.15 -0.32 -0.39", "C 2.03 -0.31 1.34", "C 1.94 -0.30 -1.78", "C 1.31 2.29 -0.26", "Si -1.52 -2.18 -0.30", "C -0.70 -0.31 2.67", "Si -1.73 0.48 -2.12", "C -1.35 2.27 1.23", "Si 1.56 -2.18 1.28", "C -0.39 -2.75 1.21", "Si 1.09 0.33 2.83", "Si 0.42 2.89 1.29", "Si 1.54 -2.19 -1.76", "C -1.35 2.28 -1.84", "C -0.39 -2.74 -1.77"]}, "in_the_perfect_crystal": {"nearest_atoms": "1 C + 1 Si at 1.52–1.63 Å", "host_atoms_that_moved_over_0.3_bonds": 2, "Lowdin_charge_e": -0.26, "moment_added_to_the_cell_muB": 0.0, "charge_correction_eV": 0.1, "atoms": ["F 0.00 0.00 0.00", "C -0.20 1.46 -0.36", "Si -0.19 -1.59 -0.34", "C 0.72 -1.82 1.25", "Si -1.14 1.69 1.27", "Si 1.67 1.69 -0.36", "C -2.00 -1.74 -0.35", "C 0.70 -1.73 -1.92", "Si -1.13 1.61 -1.97", "C -0.20 0.88 2.70", "C 2.44 0.88 1.17", "Si -0.20 -1.04 2.72", "Si 2.46 -1.04 1.19", "C -2.84 0.89 1.18", "C 2.45 0.89 -1.88", "Si -2.85 -1.02 1.20", "Si 2.47 -1.02 -1.87"]}}, "run_times": ["r²SCAN relaxation of the host alone in the dipole's cell, with a search for lower electronic states, in our DFT code (576 atoms): 19 s on one H100.", "a search of a defect's sites and shapes, with the learned potential PET-MAD, 2 runs (576 atoms): 450 to 728 s each on 16 vCPUs (AMD EPYC, Intel Xeon).", "r²SCAN relaxation of the defect in the dipole's cell, with a search for lower electronic states, in our DFT code, 23 runs (577 atoms): 19 to 103 s each on one H100.", "relaxations with a learned potential, and not DFT, 11 runs (577 atoms): 10 to 31 s each on one shared H100.", "r²SCAN relaxation of the host after the guest has left, in the dipole's cell, with a search for lower electronic states, in our DFT code, 2 runs (576 atoms): 22 to 28 s each on one H100.", "HSE06 single point of the defect in the dipole's cell, with a search for lower electronic states, in our DFT code, 4 runs (577 atoms): 30 to 41 s each on one H100.", "HSE06 single point of the host alone in the dipole's cell, with a search for lower electronic states, in our DFT code (576 atoms): 29 s on one H100.", "r²SCAN relaxation of carriers that the clean core traps, in the dipole's cell, with a search for lower electronic states, in our DFT code, 2 runs (576 atoms): 20 to 21 s each on one H100.", "HSE06 single point of carriers that the clean core traps, in the dipole's cell, with a search for lower electronic states, in our DFT code (576 atoms): 29 s on one H100.", "dielectric-dependent r²SCAN hybrid single point of the defect in the dipole's cell, with a search for lower electronic states, in our DFT code (577 atoms): 46 s on one H100.", "dielectric-dependent r²SCAN hybrid single point of the host alone in the dipole's cell, with a search for lower electronic states, in our DFT code (576 atoms): 43 s on one H100.", "r²SCAN relaxation of the host alone in the perfect supercell, with a search for lower electronic states, in our DFT code (576 atoms): 245 s on 16 vCPUs (AMD EPYC).", "r²SCAN relaxation of the defect in the perfect supercell, with a search for lower electronic states, in our DFT code, 10 runs (577 atoms): 18 to 37 s each on one H100.", "HSE06 single point of the defect in the perfect supercell, with a search for lower electronic states, in our DFT code, 2 runs (577 atoms): 29 to 31 s each on one H100.", "HSE06 single point of the host alone in the perfect supercell, with a search for lower electronic states, in our DFT code (576 atoms): 29 s on one H200.", "dielectric-dependent r²SCAN hybrid single point of the defect in the perfect supercell, with a search for lower electronic states, in our DFT code (577 atoms): 40 s on one H100.", "dielectric-dependent r²SCAN hybrid single point of the host alone in the perfect supercell, with a search for lower electronic states, in our DFT code (576 atoms): 36 s on one H200."]}